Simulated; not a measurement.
{"formula": "Y2MnPdC", "space_group": "P4/mmm", "property": "orbital make-up of the electronic states", "method": {"name": "r²SCAN, with Löwdin's projections of the states", "program": "our DFT code", "known_error": "In our tests on 61 crystals, our DFT code and VASP agreed within 0.05 eV on a centre and 1 point on a share nine times in ten, but another choice of orbitals often changes a share by 10 to 60% of itself, and typically moves a centre by 0.1 eV, or by 0.3 for an early metal's d and 0.7 for a metal's p."}, "notes": ["Our DFT code projects the states on free atoms' orbitals, made orthogonal by Löwdin's method, and our own script averages over energy, so counts and shares are approximate.", "A shell's centre is the mean energy of the middle 80% of its filled states, over all its element's atoms, and its marks are the means around their 10% and 90% points. Its count includes its share of the bonds, so a formally empty shell has one too.", "Energies are from the Fermi level, and states are counted down to −12 eV, or −17 for Y 4d and C 2p. A shell may have gaps between its marks, so its centre is a mean and needn't be a level. Weight in a distant band can pull a mark far out, and the centre too.", "Densities of states are of both spins, and are converged to about 5%, except beside narrow peaks and in dips. Those at the Fermi level are averaged over about 0.1 eV, so beside a steep edge they take in its tail.", "The rest of the states lies in shells that aren't named, such as most elements' outer s, or in no orbital, as between the atoms. Most metals' empty p shells aren't projected on, so their neighbours' counts and shares take in part of that weight.", "The d shell of Y is wide enough to take in part of the neighbours' states, so its weight in the filled states and at the Fermi level can be too high.", "The remaining notes are on the crystal's structure and ground state.", "r²SCAN can give a metal moments that are too large, or that the real one lacks, and can choose the wrong order."], "structure": {"cell": {"a": 4.923, "c": 3.861}, "sites": [["Y", "2e", 0, 0.5, 0.5], ["Mn", "1a", 0, 0, 0], ["Pd", "1c", 0.5, 0.5, 0], ["C", "1b", 0, 0, 0.5]], "relaxed_in": "r²SCAN", "starting_structure": "a calculated one from the Alexandria database"}, "values": {"filled_shells": {"Y 4d": {"electrons_per_atom": 2.0, "centre_eV": -2.21, "lower_mark_eV": -5.9, "upper_mark_eV": -0.3}, "Mn 3d": {"electrons_per_atom": 5.5, "centre_eV": -2.7, "lower_mark_eV": -4.2, "upper_mark_eV": -0.9}, "Pd 4d": {"electrons_per_atom": 9.3, "centre_eV": -2.9, "lower_mark_eV": -3.4, "upper_mark_eV": -2.2}, "C 2p": {"electrons_per_atom": 3.5, "centre_eV": -2.71, "lower_mark_eV": -4.6, "upper_mark_eV": -0.9}}, "states_at_the_fermi_level_per_eV_per_atom": 0.5, "mean_states_per_eV_per_atom_in_ranges_from_the_fermi_level": {"−1.5 to 0 eV": 0.64, "−0.3 to 0 eV": 0.58, "0 to 0.3 eV": 0.4, "0 to 1.5 eV": 0.54}, "shares_at_the_fermi_level_percent": {"Y 4d": 52, "Mn 3d": 17, "C 2p": 6, "Pd 4d": 6, "the rest": 19}, "states_at_the_fermi_level_per_eV_per_atom_of_its_element": {"Y 4d": 0.65, "Mn 3d": 0.43, "Pd 4d": 0.14, "C 2p": 0.16}}, "ground_state": {"method": "r²SCAN", "program": "our DFT code", "energy_above_hull_meV_per_atom": 24, "magnetic_order": "antiferromagnetic"}, "notes_on_the_results": {"notes": ["Within 1.5 eV of the Fermi level the density of states, per eV and atom and averaged over about 0.1 eV, is highest (1.11) at −1.45 eV. It stays above half of that from −2.12 to −1.02 eV, which reaches beyond those 1.5 eV. Within 1.5 eV of the Fermi level it is lowest (0.36) at +0.25 eV."]}, "run_times": {"this_property": ["Our DFT code, r²SCAN single point with density of states (10 atoms, 245 k-points, 1,764-point k-mesh for the density of states, spin-polarised): 23 s on 16 vCPUs (AMD EPYC)."]}}